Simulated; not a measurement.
{"formula": "BaPtO3", "space_group": "P6_3mc", "property": "Bader charges", "method": {"name": "r²SCAN, with Bader's analysis of the density", "program": "our DFT code", "known_error": "In our tests on over 100 crystals, our DFT code's and VASP's mean charges of an element differed by 0.01 e in the median, and by about 0.3 e at most, in perchlorates, where our DFT code's match a calculation with all the electrons."}, "notes": ["A Bader charge is not an oxidation state: in a salt it's usually smaller, and in an alloy it also counts how the atoms share the space.", "Our own script averages the atoms' charges, and gives any maximum of the density on a bond between two like atoms of a non-metal or metalloid to those atoms.", "The values leave out spin–orbit coupling.", "The remaining notes are on the crystal's structure and ground state.", "In our tests on compounds of Rh, Ir, Pd, Pt or Au with oxygen or a halogen, the gap in r²SCAN was typically 30 to 50% narrower than HSE06's, which may itself be too wide.", "With spin–orbit coupling a gap in r²SCAN is usually too narrow, so it needn't be nearer the real one than the gap without."], "caution": "The crystal's structure or ground state is in some doubt; see the notes after the results.", "values": {"mean_charges_e": {"Ba": 1.65, "Pt": 1.44, "O": -1.03}, "mean_basin_volumes_Å3": {"Ba": 24.7, "Pt": 13.0, "O": 13.5}}, "structure": {"cell": {"a": 5.703, "c": 5.557}, "sites": [["Ba", "2b", "1/3", "2/3", 0], ["Pt", "2a", 0, 0, 0.1271], ["O", "6c", 0.1502, 0.8498, 0.3757]], "relaxed_in": "r²SCAN", "starting_structure": "a calculated one from the Alexandria database"}, "ground_state": {"method": "r²SCAN", "program": "our DFT code", "energy_above_hull_meV_per_atom": 23, "magnetic_order": "none"}, "notes_on_the_results": {"notes": ["The remaining notes are on the crystal's structure and ground state.", "The crystal lies 23 meV per atom above another structure of this formula, one built by analogy with a form of BaMnO₃, in space group P6_3cm."]}, "run_times": {"this_property": ["Our DFT code, r²SCAN single point with Bader charges (10 atoms, 7×7×7 k-mesh): 13 s on 4 vCPUs (AMD EPYC)."]}}